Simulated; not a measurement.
{"formula": "Mn2Cr(PO4)3", "space_group": "C2/c", "property": "electric field gradients and quadrupole couplings", "method": {"name": "r²SCAN+U (U = 1.7 eV on Mn and 1 eV on Cr)", "program": "dft", "known_error": "In our tests on 74 crystals, none a known magnet or with a U, 83 quadrupole couplings lay typically 10% from the measured ones, but small ones can be far off, and in four salts with nearly degenerate d orbitals Fe's Mössbauer splittings were mostly 1.6 to 3 times too large."}, "notes": ["The gradients are for atoms at rest. Vzz is the tensor's principal value of largest size. A coupling is the size of eQVzz/h, for the isotope's tabulated quadrupole moment Q (Stone, IAEA, INDC(NDS)-0833, 2021). A site's number counts its element's sites in the structure's order.", "The gradients are those of the magnetic state, whose order, uneven filling of the orbitals or slight distortion can give a site a gradient or an asymmetry that the structure's symmetry forbids. Where it makes a site's atoms differ, the largest is given. An NQR line leaves out the hyperfine field of that order, which would split it.", "The remaining notes are on the crystal's structure and ground state.", "In our tests on oxides, the gap in r²SCAN with a U missed measured ones by 0.5 eV on average, and was about as often too wide as too narrow.", "r²SCAN+U can choose the wrong magnetic order, or give one to a crystal that really has none.", "With a U, an order of the d orbitals can distort a crystal far more than it really does."], "caution": "Some of these results are doubtful; see the notes after them.", "values": {"sites": {"Mn": {"Vzz_1e21_V_per_m2": -7.09, "asymmetry": 0.48, "Vzz_axis": "towards a neighbouring O", "isotope": "55Mn", "quadrupole_coupling_size_MHz": 56.6, "highest_NQR_line_MHz": 16.3}, "Cr": {"Vzz_1e21_V_per_m2": -3.72, "asymmetry": 0.57, "isotope": "53Cr", "quadrupole_coupling_size_MHz": 13.5, "highest_NQR_line_MHz": 7.1}, "P1": {"Vzz_1e21_V_per_m2": 2.14, "asymmetry": 0.07}, "P2": {"Vzz_1e21_V_per_m2": -3.32, "asymmetry": 0.9}, "O1": {"Vzz_1e21_V_per_m2": 10.8, "asymmetry": 0.27, "isotope": "17O", "quadrupole_coupling_size_MHz": 6.69, "highest_NQR_line_MHz": 1.98}, "O2": {"Vzz_1e21_V_per_m2": 11.7, "asymmetry": 0.16, "isotope": "17O", "quadrupole_coupling_size_MHz": 7.24, "highest_NQR_line_MHz": 2.16}, "O3": {"Vzz_1e21_V_per_m2": 11.3, "asymmetry": 0.49, "isotope": "17O", "quadrupole_coupling_size_MHz": 7.02, "highest_NQR_line_MHz": 2.02}, "O4": {"Vzz_1e21_V_per_m2": 9.77, "asymmetry": 0.14, "isotope": "17O", "quadrupole_coupling_size_MHz": 6.05, "highest_NQR_line_MHz": 1.81}, "O5": {"Vzz_1e21_V_per_m2": -11.0, "asymmetry": 0.82, "isotope": "17O", "quadrupole_coupling_size_MHz": 6.79, "highest_NQR_line_MHz": 1.85}, "O6": {"Vzz_1e21_V_per_m2": -10.4, "asymmetry": 0.98, "isotope": "17O", "quadrupole_coupling_size_MHz": 6.42, "highest_NQR_line_MHz": 1.7}}}, "structure": {"cell": {"a": 14.068, "b": 8.47, "c": 8.464, "beta": 123.42}, "sites": [["Mn", "8f", 0.1041, 0.2457, 0.1411], ["Cr", "4c", 0.25, 0.25, 0], ["P", "4e", 0, 0.539, 0.25], ["P", "8f", 0.1507, 0.1011, 0.5546], ["O", "8f", 0.0373, 0.144, 0.5229], ["O", "8f", 0.0482, 0.4364, 0.1635], ["O", "8f", 0.0989, 0.3524, 0.8939], ["O", "8f", 0.1658, 0.1522, 0.4012], ["O", "8f", 0.1718, 0.0837, 0.0685], ["O", "8f", 0.2389, 0.1669, 0.7584]], "relaxed_in": "r²SCAN+U (U = 1.7 eV on Mn and 1 eV on Cr)", "starting_structure": "a calculated one from the Alexandria database"}, "ground_state": {"method": "r²SCAN+U", "program": "dft", "energy_above_hull_meV_per_atom": 87, "magnetic_order": "ferrimagnetic", "kind_of_order_is_decided_in_this_method": false}, "notes_on_the_results": {"notes": ["By Löwdin's projections, Mn's d orbitals hold 4.95 electrons, and dxy + dx²−y² − (dxz + dyz)/2 − dz² is −0.45, with z along the axis of Vzz. These counts move charge from anions to cations, so they compare only between sites with like neighbours, and to about 0.03 electron. A positive imbalance makes Vzz more positive, but uneven p orbitals, which aren't counted, often outweigh it.", "Where the asymmetry is near 1, Vzz's sign and axis say little.", "The remaining notes are on the crystal's structure and ground state.", "The crystal's relaxation began in space group R-3c with 36 atoms in the primitive cell, and didn't keep that symmetry.", "The magnetic order is undecided, since the lowest states are too close to rank with confidence.", "The gap depends on the order: in r²SCAN+U and on the same k-points, another state, with opposed spins and no net moment, has a gap that is 0.39 eV wider.", "The electrons with a U may settle in several states, and this is the lowest that a search found in this cell."]}, "run_times": {"this_property": ["r²SCAN+U single point with electric field gradients (36 atoms, 120 k-points, spin-polarised): 3.0 min on 16 vCPUs (AMD EPYC).", "r²SCAN+U single point (36 atoms, 120 k-points, spin-polarised): 4.1 min on 16 vCPUs (AMD EPYC).", "Together these used 1.9 vCPU-hours."]}}